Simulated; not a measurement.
{"formula": "Sn3(PO4)2", "space_group": "P2_1/c", "property": "band gap under pressure", "method": {"name": "r²SCAN, from cells of slightly less and more volume with the shape and atoms relaxed, at 0 K", "program": "dft", "known_error": "In our tests of r²SCAN on nine mostly stiff crystals without moments, the gap's dE/d ln V was on average 1.0 eV from the measured one and its dE/dP 7 meV per GPa, though a soft crystal's error per GPa can be many times that."}, "notes": ["The slopes leave out spin–orbit coupling, which can change them.", "The remaining notes are on the crystal's structure and ground state.", "The gap in r²SCAN is typically 20 to 30% too narrow, by our tests."], "structure": {"cell": {"a": 11.161, "b": 4.864, "c": 16.607, "beta": 93.48}, "sites": [["Sn", "4e", 0.0242, 0.2188, 0.3654], ["Sn", "4e", 0.3021, 0.7535, 0.7849], ["Sn", "4e", 0.3563, 0.1278, 0.5368], ["P", "4e", 0.1493, 0.694, 0.4753], ["P", "4e", 0.4775, 0.2197, 0.8515], ["O", "4e", 0.0529, 0.6722, 0.9178], ["O", "4e", 0.1241, 0.7353, 0.5644], ["O", "4e", 0.1505, 0.1165, 0.9542], ["O", "4e", 0.2751, 0.6872, 0.9623], ["O", "4e", 0.3713, 0.1473, 0.3031], ["O", "4e", 0.4, 0.7053, 0.179], ["O", "4e", 0.4556, 0.5917, 0.3513], ["O", "4e", 0.4858, 0.1703, 0.4403]], "relaxed_in": "r²SCAN", "starting_structure": "a measured one from the Crystallography Open Database"}, "values": {"gap_slope_with_pressure_meV_per_GPa": -200, "gap_slope_with_log_volume_eV": 2.94, "least_direct_gap_slope_with_log_volume_eV": 3.13, "hydrostatic_bulk_modulus_GPa": 14.7}, "ground_state": {"method": "r²SCAN", "program": "dft", "energy_above_hull_meV_per_atom": 0, "band_gap_eV": 3.75, "band_gap_with_spin_orbit_eV": 3.74, "magnetic_order": "none"}, "notes_on_the_results": {"notes": ["With 2% less and more volume (steps of 0.02 in ln V), and the shape and atoms relaxed, the pressure changes by +0.31 and −0.27 GPa, which is a bulk modulus of 14.7 GPa. Each 1% of volume changes a by 0.30%, b by 0.19% and c by 0.50%, and the angles too.", "The r²SCAN gap changes by −62 meV when squeezed and by +55 meV when stretched, so dE/d ln V is 2.94 eV and dE/dP is −200.1 meV per GPa.", "The least direct gap changes by −65 meV when squeezed and by +60 meV when stretched, so its dE/d ln V is 3.13 eV and its dE/dP is −213.3 meV per GPa.", "The remaining notes are on the crystal's structure and ground state.", "An estimate puts this formula's other structure higher. It rests on a stored DFT result in the DFT code's r²SCAN+rVV10, shifted by a fit to the scale of the DFT code's r²SCAN. Only the shift depends on a structure that a learned potential relaxed."]}, "run_times": {"this_property": ["r²SCAN relaxation in a fixed cell, 7 runs (52 atoms, 48 k-points): from 40 s (3 steps) to 1.8 min (6 steps) on 16 vCPUs (AMD EPYC), summing to 7.4 min.", "r²SCAN single point with band energies, 3 runs (52 atoms, 12 k-points, bands at 42 k-points): 33 to 51 s each on 16 vCPUs (AMD EPYC), summing to 2.0 min.", "Together these used 2.5 vCPU-hours."]}}